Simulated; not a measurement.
{"formula": "Ba2Ag3BiSb4", "space_group": "P-4m2", "property": "relaxed structure and formation energy", "method": {"name": "r²SCAN+rVV10", "program": "dft"}, "notes": ["A learned potential took the relaxation's first steps, and DFT finished it. No distortion of lower symmetry was looked for, except any that an order of spins or orbitals brings, so the crystal may be unstable against one.", "The values with spin–orbit coupling rest on a further run, with no atom moved. All the others leave it out.", "The hull is built from a list of measured and predicted phases of these elements, in the same method. Most of those were relaxed by a learned potential and then loosely by DFT, which in a few left the potential's cell as it was.", "In our tests the cohesive energies of 22 transition metals missed by 0.4 eV per atom on average, and a compound carries its elements' errors in proportion.", "Without spin–orbit coupling, which lowers free atoms of Tl, Pb, Bi and Po, the cohesive energy is too high.", "The states at the Fermi level are averaged over about 0.1 eV.", "A label such as Ag1 counts that element's sites, in the structure's order.", "The formation energy is relative to bcc Ba, fcc Ag, rhombohedral Bi and rhombohedral Sb.", "Our list of phases has no other structure of this formula, so none was compared."], "structure": {"cell": {"a": 5.137, "c": 11.127}, "sites": [["Ba", "2g", 0, 0.5, 0.267], ["Ag", "1a", 0, 0, 0], ["Ag", "2g", 0, 0.5, 0.6117], ["Bi", "1b", 0.5, 0.5, 0], ["Sb", "1c", 0.5, 0.5, 0.5], ["Sb", "1d", 0, 0, 0.5], ["Sb", "2g", 0, 0.5, 0.8591]], "relaxed_in": "r²SCAN+rVV10", "before_relaxation": {"source": "a calculated one from the Alexandria database", "space_group": "P-4m2", "cell": {"a": 5.181, "c": 11.381}, "sites": [["Ba", "2g", 0, 0.5, 0.2667], ["Ag", "1a", 0, 0, 0], ["Ag", "2g", 0, 0.5, 0.6149], ["Bi", "1b", 0.5, 0.5, 0], ["Sb", "1c", 0.5, 0.5, 0.5], ["Sb", "1d", 0, 0, 0.5], ["Sb", "2g", 0, 0.5, 0.8601]]}}, "values": {"formation_energy_eV_per_atom": -0.48, "energy_above_hull_meV_per_atom": 94, "cohesive_energy_eV_per_atom": 3.25, "band_gap_eV": 0.0, "states_at_fermi_level_per_eV_per_atom": 0.19, "unenhanced_sommerfeld_coefficient_mJ_per_K2_per_mol_of_atoms": 0.46, "density_g_per_cm3": 7.32, "volume_Å3_per_atom": 29.36, "magnetic_order": "none", "formation_energy_with_spin_orbit_eV_per_atom": -0.473, "band_gap_with_spin_orbit_eV": 0.0, "states_at_fermi_level_with_spin_orbit_per_eV_per_atom": 0.21, "dimensions_of_bonding": 3, "is_polar": false, "nearest_neighbours_Å": {"Ag–Sb": 2.75, "Bi–Sb": 3.01, "Ba–Sb": 3.65}, "neighbours": {"Ba": "8 Sb (4 at 3.65 and 4 at 3.89 Å), 7 Ag (1 at 3.84, 4 at 3.88 and 2 at 3.93 Å) and 2 Bi at 3.93 Å [1 more Sb at 4.54 Å]", "Ag1": "4 Sb at 3.01 Å, 4 Bi at 3.63 Å and 4 Ba at 3.93 Å", "Ag2": "5 Sb (1 at 2.75 and 4 at 2.85 Å) and 5 Ba (1 at 3.84 and 4 at 3.88 Å)", "Bi": "4 Sb at 3.01 Å, 4 Ag at 3.63 Å and 4 Ba at 3.93 Å", "Sb1 and Sb2": "4 Ag at 2.85 Å, 4 Sb at 3.63 Å and 4 Ba at 3.65 Å", "Sb3": "3 Ag (1 at 2.75 and 2 at 3.01 Å), 2 Bi at 3.01 Å and 4 Ba at 3.89 Å [1 more Ba at 4.54 Å]"}, "lowest_mixture_of_other_formulas": [{"formula": "BaAg2Sb2", "space_group": "C2/m", "share_of_atoms": 0.667, "formation_energy_eV_per_atom": -0.583, "structure_is_from": "our own calculations"}, {"formula": "BaSb3", "space_group": "C2/m", "share_of_atoms": 0.133, "formation_energy_eV_per_atom": -0.695, "structure_is_from": "the Materials Project"}, {"formula": "BaAgSb", "space_group": "P6_3/mmc", "share_of_atoms": 0.1, "formation_energy_eV_per_atom": -0.925, "structure_is_from": "the Materials Project"}, {"formula": "Bi", "share_of_atoms": 0.1}], "energy_above_that_mixture_meV_per_atom": 94}, "notes_on_the_results": {"notes": ["No lower state came from starting with parallel spins."], "on_the_method": {"known_error": "On compounds with a large volume per atom in our tests, it missed measured formation enthalpies by 0.06 eV per atom and volumes by 1.7% on average. Its competing phases and elements may have used any of our builds. Put on one zero, their energies agreed within 0.13 meV per atom in nine of ten, but about one magnetic run in fifty ended in another state."}}, "run_times": {"relaxation_and_ground_state": ["The learned potential PET-MAD, first guess at the structure, which DFT may not use (10 atoms): 10 s on 4 vCPUs (AMD EPYC).", "r²SCAN+rVV10 single point, 5 runs (10 atoms): from 15 s (128 k-points, light settings) to 36 s (294 k-points) on 4 vCPUs, summing to 2.1 min.", "r²SCAN+rVV10 relaxation (10 atoms, 128 k-points, 7 steps): 23 s on 16 vCPUs (Intel Xeon).", "r²SCAN+rVV10 single point with band energies (10 atoms, 144 k-points, bands at 91 k-points): 16 s on 16 vCPUs (Intel Xeon).", "r²SCAN+rVV10 single point with density of states (10 atoms, 64 k-points, 512-point k-mesh for the density of states): 10 s on 16 vCPUs (Intel Xeon).", "r²SCAN+rVV10+SOC single point with density of states (10 atoms, 64 k-points, 512-point k-mesh for the density of states): 55 s on 16 vCPUs (Intel Xeon).", "Together these used 37 vCPU-minutes."]}}